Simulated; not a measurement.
{"material": "amorphous La₇₉Si₂₁ oxynitride with 41% N", "family": "amorphous high-κ oxides", "design": {"base": "La", "second": "Si", "second_percent": 21, "third": null, "third_percent": 0, "fourth": null, "fourth_percent": 0, "nitrogen": 41}, "nominal_atomic_percent": {"La": 33.88, "N": 23.42, "O": 33.7, "Si": 9.01}, "method": "One cell of this glass, which learned potentials quenched from the melt and DFT then relaxed. One cell's values scatter about the glass's. Springs kept the hot anions from pairing. So fast a quench leaves more disorder than a real glass has, and the composition may really crystallise or unmix. VASP then calculated the cells in r²SCAN+rVV10 at one k-point, without spin. A cell counts as relaxed if no force is over 0.15 eV/Å. A learned potential proposes how the ions follow a strain or a field, and directions in which it slides are pinned. That can leave one cell's modulus a fifth too high. The moduli are Voigt's averages, an upper bound. Neighbours are counted within 1.32 times the cation's usual distance to its three nearest anions, and their means are over the cations. The mean bond length averages each kind of bond's median. The formation energy is from the elements' crystals and molecules, whose runs had their own cutoff and k-meshes, with no correction. The electrons' responses are plain r²SCAN's. The spectrum is of independent electrons on a finer mesh, with the empty bands raised by HSE06's shift. Tauc's line is fitted where α is 30,000 to 200,000 per cm, and no gap is given where it ends well below the cells' lowest transitions. The index is at 633 nm, from ε∞ in a finite field, with that spectrum's dispersion.", "check_against_measurements": {"summary": "Against measurements on dense films and bulk glasses of oxides and oxynitrides, this method's mean error, and its root-mean-square error in a change, were: density 1% low and 5% (45 cases); Young's modulus 18% low and 21% (29 cases); index 1% high and 3% (34 cases); dielectric constant κ 3% low and 37% (76 cases); Tauc gap 13% low and 23% (31 cases, and 1 with no value). Over amorphous materials of all sorts, they were 1% high and 2% for 50 bond lengths, and 1% high and 13% for 53 coordination numbers. No formation energy or thermal conductivity was compared.", "properties": {"density": {"bar": "met", "least_change_taken_as_resolved": "12%"}, "Young's modulus": {"bar": "missed, with an error in a change of 21% (23% among films), against a bar of 11% and 64% for predicting no change", "least_change_taken_as_resolved": "26%"}, "refractive index": {"bar": "missed, with an error in a change of 4.1% among films, against a bar of 3.5% and 19% for predicting no change", "least_change_taken_as_resolved": "7%"}, "dielectric constant κ": {"bar": "missed, with an error in a change of 37% (45% among films), against a bar of 15% and 90% for predicting no change", "least_change_taken_as_resolved": "57%"}, "Tauc gap": {"bar": "missed, with an error in a change of 23%, against a bar of 9% and 39% for predicting no change", "least_change_taken_as_resolved": "26%"}, "mean bond length": {"bar": "missed, with an error in a change of 2.7% among films, against a bar of 2% and 22% for predicting no change", "least_change_taken_as_resolved": "4%"}, "mean coordination number": {"bar": "missed, with an error in a change of 13% (15% among films), against a bar of 10% and 69% for predicting no change", "least_change_taken_as_resolved": "17%"}}}, "known_limit": "In the comparison with measurements, five of nine films with much La or Zr had a calculated κ of 1.6 to 1.8 times the measured one, though two of LaLuO₃ had a third too little. So a rise in κ that comes from adding either may not be real.", "atoms_in_the_cell": {"La": 35, "N": 23, "O": 34, "Si": 8}, "density_g_per_cm3": 5.785, "youngs_modulus_gpa": 90.342, "mean_coordination": 5.721, "mean_bond_length_angstrom": 2.396, "formation_energy_ev_per_atom": -2.705, "bulk_modulus_gpa": 78.01, "shear_modulus_gpa": 34.561, "failures": [], "structure_from_the_learned_potential": {"cubic_cell_side_angstrom": 11.941, "positions_angstrom": {"La": [[2.953, 11.792, 1.205], [6.622, 5.71, 6.428], [4.628, 11.531, 9.375], [1.393, 3.935, 0.706], [2.377, 8.347, 0.016], [5.854, 1.85, 0.812], [3.754, 8.2, 8.535], [0.813, 6.834, 3.063], [6.898, 7.515, 9.658], [1.727, 1.324, 10.234], [7.039, 4.067, 3.28], [11.523, 10.938, 0.048], [4.767, 5.785, 0.444], [5.959, 9.545, 0.641], [0.883, 6.022, 9.714], [11.613, 4.248, 6.91], [1.279, 9.565, 5.991], [11.902, 0.75, 4.174], [9.969, 6.696, 0.425], [2.136, 1.682, 6.898], [4.066, 8.122, 3.336], [7.819, 3.95, 9.743], [4.589, 11.311, 4.316], [7.595, 7.934, 3.363], [10.767, 0.174, 7.646], [8.072, 11.64, 3.524], [9.785, 7.358, 6.084], [8.05, 0.163, 10.284], [3.071, 5.509, 5.799], [7.444, 10.222, 6.988], [9.532, 2.469, 1.214], [5.938, 1.933, 6.588], [3.688, 2.928, 3.615], [4.246, 4.309, 9.134], [10.568, 8.92, 9.086]], "N": [[9.928, 11.912, 5.161], [11.065, 6.686, 8.05], [2.729, 2.041, 0.253], [5.302, 3.939, 5.067], [11.662, 9.97, 4.093], [10.867, 9.512, 6.634], [1.034, 2.919, 5.184], [8.789, 9.391, 4.782], [8.956, 6.456, 10.091], [1.763, 4.533, 3.046], [9.209, 4.652, 2.067], [10.433, 8.98, 11.527], [0.048, 10.993, 9.463], [7.682, 1.945, 2.514], [1.46, 8.438, 9.563], [2.342, 10.876, 10.936], [9.163, 11.324, 0.507], [2.441, 10.349, 3.802], [11.169, 4.93, 4.382], [0.168, 2.255, 8.389], [2.18, 7.396, 4.965], [10.717, 4.392, 9.49], [5.989, 5.276, 10.424]], "O": [[0.871, 9.076, 1.734], [3.687, 1.81, 8.767], [9.623, 1.821, 9.349], [5.835, 7.356, 1.746], [2.814, 5.128, 10.891], [7.769, 2.358, 11.493], [5.743, 7.18, 4.778], [5.19, 3.873, 1.881], [1.851, 4.923, 7.718], [3.831, 9.597, 1.343], [6.64, 11.891, 5.399], [4.578, 6.199, 7.611], [11.6, 2.371, 11.151], [8.321, 8.659, 1.225], [9.028, 10.807, 8.571], [4.545, 0.901, 2.637], [2.916, 6.878, 1.765], [10.218, 6.999, 2.989], [0.259, 6.119, 0.163], [0.7, 11.607, 2.119], [5.548, 9.546, 8.335], [5.677, 11.766, 11.471], [11.66, 2.74, 2.695], [3.961, 1.277, 5.49], [0.831, 0.005, 6.224], [6.307, 3.725, 7.983], [4.597, 8.073, 10.767], [7.858, 7.809, 7.403], [6.231, 10.045, 3.029], [8.936, 5.123, 7.587], [2.627, 10.472, 8.219], [7.773, 9.539, 10.827], [8.508, 5.731, 4.507], [6.53, 0.389, 8.376]], "Si": [[9.818, 5.455, 3.438], [9.864, 5.759, 8.841], [10.278, 10.19, 5.132], [10.986, 2.722, 9.622], [0.96, 10.15, 2.972], [1.558, 10.193, 9.527], [0.423, 3.787, 3.816], [8.956, 9.661, 0.09]]}}, "structure_relaxed_by_dft": {"cubic_cell_side_angstrom": 11.955, "positions_angstrom": {"La": [[2.966, 11.778, 1.212], [6.601, 5.709, 6.409], [4.648, 11.522, 9.383], [1.381, 3.938, 0.71], [2.372, 8.339, 0.032], [5.84, 1.856, 0.808], [3.793, 8.168, 8.591], [0.789, 6.83, 3.052], [6.976, 7.542, 9.653], [1.748, 1.326, 10.24], [7.019, 4.111, 3.233], [11.567, 10.965, 0.038], [4.77, 5.791, 0.437], [5.962, 9.521, 0.62], [0.87, 6.036, 9.722], [11.608, 4.229, 6.915], [1.271, 9.585, 6.035], [11.926, 0.744, 4.185], [9.984, 6.727, 0.442], [2.134, 1.698, 6.912], [4.053, 8.117, 3.34], [7.835, 3.944, 9.755], [4.596, 11.32, 4.326], [7.619, 7.959, 3.376], [10.79, 0.166, 7.654], [8.069, 11.67, 3.513], [9.833, 7.366, 6.066], [8.059, 0.16, 10.304], [3.007, 5.494, 5.799], [7.485, 10.229, 6.991], [9.53, 2.461, 1.218], [5.94, 1.911, 6.612], [3.681, 2.928, 3.629], [4.259, 4.311, 9.124], [10.52, 8.927, 9.104]], "N": [[9.952, 11.944, 5.174], [11.088, 6.687, 8.023], [2.718, 2.031, 0.236], [5.359, 3.957, 5.07], [11.665, 9.985, 4.105], [10.869, 9.539, 6.643], [1.042, 2.931, 5.181], [8.8, 9.427, 4.784], [9.037, 6.523, 10.108], [1.743, 4.528, 3.024], [9.225, 4.675, 2.049], [10.478, 9.011, 11.565], [0.045, 10.969, 9.452], [7.665, 1.959, 2.504], [1.498, 8.425, 9.566], [2.307, 10.876, 10.966], [9.19, 11.365, 0.521], [2.451, 10.341, 3.836], [11.172, 4.927, 4.377], [0.164, 2.248, 8.398], [2.142, 7.379, 4.975], [10.694, 4.393, 9.469], [6.012, 5.297, 10.413]], "O": [[0.892, 9.062, 1.772], [3.723, 1.81, 8.748], [9.636, 1.818, 9.412], [5.843, 7.339, 1.775], [2.829, 5.214, 10.848], [7.735, 2.353, 11.49], [5.771, 7.291, 4.813], [5.139, 3.876, 1.87], [1.836, 4.866, 7.729], [3.834, 9.59, 1.36], [6.64, 11.894, 5.399], [4.546, 6.176, 7.593], [11.652, 2.422, 11.151], [8.331, 8.688, 1.228], [9.047, 10.826, 8.597], [4.512, 0.919, 2.66], [2.922, 6.856, 1.759], [10.207, 7.02, 3.021], [0.248, 6.12, 0.182], [0.717, 11.603, 2.133], [5.548, 9.556, 8.295], [5.67, 11.761, 11.494], [11.658, 2.723, 2.702], [3.965, 1.278, 5.503], [0.842, 0.007, 6.246], [6.328, 3.705, 8.003], [4.644, 8.123, 10.824], [7.959, 7.883, 7.461], [6.251, 10.081, 3.015], [8.892, 5.17, 7.603], [2.649, 10.473, 8.248], [7.824, 9.557, 10.837], [8.504, 5.721, 4.516], [6.537, 0.379, 8.4]], "Si": [[9.819, 5.456, 3.444], [9.88, 5.782, 8.827], [10.289, 10.217, 5.137], [11.006, 2.736, 9.627], [0.965, 10.15, 3.006], [1.561, 10.181, 9.538], [0.412, 3.788, 3.81], [8.997, 9.697, 0.111]]}}, "run_times": ["melt and quench on the learned potential PET-MAD-S 1.6 (with VASP's single points, to correct its pressure), 6 runs (98 to 100 atoms): 7,148 to 7,964 s each on 4 vCPUs (AMD EPYC).", "r²SCAN+rVV10 relaxation in VASP, 6 runs (98 to 100 atoms): 1,236 to 3,608 s each on 16 vCPUs (AMD EPYC).", "r²SCAN response to a field in VASP, 4 runs (98 atoms): 2,715 to 6,671 s each on 16 vCPUs (AMD EPYC, Intel Xeon).", "r²SCAN+rVV10 force constants in VASP, 4 runs (98 atoms): 1,264 to 3,011 s each on 16 vCPUs (AMD EPYC, Intel Xeon).", "r²SCAN+rVV10 elastic constants in VASP, 6 runs (98 to 100 atoms): 2,216 to 4,526 s each on 16 vCPUs (AMD EPYC, Intel Xeon).", "HSE06 levels in VASP, 4 runs (98 atoms): 466 to 678 s each on 16 vCPUs (AMD EPYC).", "r²SCAN optical spectrum in VASP, 4 runs (98 atoms): 1,289 to 1,708 s each on 16 vCPUs (AMD EPYC, Intel Xeon).", "r²SCAN response to a field in VASP (again, by damped steps, as the Born charges had missed their sum rule) (98 atoms): 5,976 s on 16 vCPUs (AMD EPYC)."]}